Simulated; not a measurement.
{"material": "amorphous SiO₂/largely crystalline HfO₂ with an oxide layer of 50% Dy and 50% Mg", "family": "dipole layers between amorphous silica and largely crystalline hafnia", "design": {"dopant": "Mg", "codopant": "Dy", "share": 50}, "added_cations_1e14_per_cm2": {"Dy": 3.63, "Mg": 3.63}, "method": "Learned potentials made this structure. NEP89 quenched the two films, and PET-MAD relaxed them, and then, with every mass set to 25 u, melted the middle of the stack at 5000 K, held it at 3200 K for 4.5 ps, cooled it to 1400 K in 9 ps and then to 100 K, and relaxed it. r²SCAN in our DFT code at 500 eV (PAW, Γ point, dipole correction) then relaxed it for up to 12 steps, towards 0.12 eV/Å. Atoms tagged 0 stayed where the potentials put them, and those tagged 2 moved as one body. The undoped stacks' and crystalline oxides' values were calculated beforehand in our DFT code, with the same PAW files. A threshold shift is the vacuum step of a blank, which is the same stack with a layer of HfO₂, less this stack's. The learned potential is poor for open 4f shells, so it melted Y in place of Dy, and only the DFT relaxation tells the two apart. There Dy is trivalent, with its 4f electrons held in the core, so their levels are left out of the gap.", "check_against_measurements": "This method missed its check: for six elements, differences between mean shifts were 0.32 V off, where 0.25 was allowed and predicting no change gives 0.44. That supports a large change's direction, and not its size. The other quantities are unchecked. Measured with Dy alone, in other stacks: about −0.25 V from a 1 nm cap, of which an unknown share reached the interface (Van Elshocht et al., Journal of Vacuum Science and Technology B 27, 209, 2009).", "limits": "There is no silicon channel, gate metal or fixed charge, and the layer was put at the interface by hand. The potentials have no explicit long-range electrostatics. PET-MAD's energies favour large dipoles more than r²SCAN's do, so it probably exaggerates differences between layers. The slab's free faces can set its gap. The melt's height is fixed by an assumed volume for each oxide, which the added thickness mostly repeats.", "note": "This is one small glass. Its step scatters from glass to glass by 0.6 to 1.2 V, depending on the layer, so only the mean of many is a prediction. A state's shares are as our DFT code divides it among the atoms, and another division would give other shares.", "caution": "Some of these results are doubtful; see the notes after them.", "zero_of_the_shifts": "The blank only adds HfO₂ to HfO₂, which should shift nothing, yet its vacuum step lies 0.26 ± 0.05 V from that of the stack with no layer, for an unknown cause. So the zero of these shifts is unsure by about that much, and those from the blank were mostly more negative than the measured ones.", "threshold_shift_of_all_cells_V": {"mean": -0.388, "standard_error": 0.078, "cells": 128, "mean_from_the_stack_with_no_layer": -0.124}, "r2SCAN": {"vacuum_step_hafnia_less_silica_eV": -0.561, "slab_gap_eV": 4.054, "highest_filled_state_shares": {"O": 0.93, "Si": 0.01, "Hf": 0.01, "Mg": 0.01, "Dy": 0.04}, "lowest_empty_state_shares": {"O": 0.65, "Si": 0.23, "Hf": 0.05, "Mg": 0.03, "Dy": 0.04}, "threshold_shift_V": -1.23, "largest_force_left_eV_per_angstrom": 0.099, "dopants": {"Dy": {"effective_coordination_number": 4.85, "oxygen_bond_angstrom": 2.227, "share_of_its_oxygens_on_Si": 0.42, "share_of_its_oxygens_on_Hf": 0.53}, "Mg": {"effective_coordination_number": 4.21, "oxygen_bond_angstrom": 2.006, "share_of_its_oxygens_on_Si": 0.44, "share_of_its_oxygens_on_Hf": 0.5}}, "Si_O_Si_bridges": 43, "oxygens_on_one_Si": 10, "O_O_bonds": 0}, "structure_from_the_learned_potentials": {"cell_angstrom": [10.5, 10.5, 28.0], "elements": "O O Si O Si O Si O O O O Si O Si O O Si O O O O O O Si O O O O Si O O O Si Si Si O O Si O O Si O Si O O Si Si O O Si O Si Si O Si Si O O O O O O O O O O O Si O O Si Si Hf O O Hf O Hf Hf O O O O O O Hf O Hf O O O O O Hf Hf O Hf Hf O O Hf Hf O O Hf Hf Hf O O Hf O Hf O O O O O O Hf Hf O O O Hf O Hf O O O O O O O O O O O O Hf O O O Hf Hf Mg Dy O Mg Mg O Dy O Dy O Dy O Mg O O O O O", "tags": "111000110001001010101111110011110111101001001100010100001011100110110101222222112212222211212222122111211211212111222212121211211121111121121121111111111111111111", "positions_angstrom": [[6.661, 2.664, 10.24], [4.646, 7.99, 14.481], [0.791, 6.207, 10.775], [10.055, 2.446, 8.912], [4.059, 4.326, 5.962], [10.076, 6.903, 7.754], [5.054, 9.368, 13.796], [7.959, 1.28, 12.239], [9.13, 8.247, 5.876], [6.52, 6.773, 7.717], [8.006, 0.011, 5.808], [5.093, 9.534, 10.71], [5.602, 4.932, 5.896], [1.937, 6.441, 5.654], [1.358, 7.268, 9.658], [5.473, 0.71, 6.545], [7.108, 5.248, 12.268], [7.048, 4.171, 7.949], [7.704, 4.024, 13.095], [9.766, 10.467, 7.66], [9.064, 0.366, 10.078], [5.648, 8.205, 9.947], [3.961, 10.095, 9.705], [3.149, 0.938, 9.426], [4.808, 4.546, 9.628], [10.132, 7.106, 11.465], [3.003, 5.303, 5.116], [2.064, 6.485, 7.28], [8.944, 0.132, 11.643], [5.611, 5.565, 12.828], [1.937, 3.784, 9.246], [7.891, 6.699, 12.411], [3.913, 1.186, 6.389], [8.62, 7.622, 11.263], [6.464, 4.106, 9.536], [7.962, 0.768, 15.28], [2.043, 5.755, 11.638], [9.46, 9.825, 6.17], [7.114, 5.123, 10.603], [7.665, 1.368, 8.002], [1.809, 9.397, 5.912], [8.102, 7.642, 9.71], [6.841, 5.403, 6.894], [6.835, 9.361, 7.921], [6.194, 0.211, 10.769], [0.475, 3.397, 9.914], [6.793, 7.977, 8.776], [0.389, 10.054, 5.387], [3.007, 0.001, 5.679], [7.732, 9.679, 14.918], [3.948, 2.685, 5.67], [3.514, 3.75, 8.904], [1.074, 7.456, 8.115], [0.328, 6.162, 5.35], [9.141, 1.09, 8.677], [9.542, 6.713, 6.228], [2.257, 0.828, 12.919], [3.537, 4.511, 7.443], [3.867, 2.371, 9.826], [5.523, 2.085, 12.685], [10.434, 4.904, 10.18], [3.166, 1.264, 7.834], [1.465, 8.93, 7.475], [0.67, 2.657, 11.36], [4.546, 9.338, 12.227], [2.218, 7.992, 5.15], [8.486, 9.12, 11.828], [6.514, 1.626, 11.498], [8.254, 5.712, 6.114], [1.756, 0.735, 10.218], [6.946, 0.243, 7.051], [1.258, 1.168, 11.745], [9.75, 8.937, 22.446], [2.746, 2.44, 20.877], [7.995, 4.844, 22.873], [7.999, 1.029, 21.358], [9.744, 2.442, 20.874], [4.497, 1.029, 21.361], [4.727, 4.413, 16.672], [9.808, 1.38, 17.278], [2.747, 7.687, 20.861], [0.998, 10.081, 22.878], [4.438, 8.997, 17.943], [8.001, 10.086, 22.879], [9.748, 5.16, 21.058], [6.249, 8.938, 22.45], [6.247, 10.414, 21.069], [1.0, 6.275, 21.341], [1.058, 3.827, 18.953], [7.766, 5.931, 15.324], [4.495, 10.085, 22.884], [2.484, 6.779, 17.22], [9.753, 7.688, 20.858], [2.749, 3.693, 22.459], [6.248, 3.696, 22.454], [7.996, 2.4, 22.83], [2.769, 2.615, 18.732], [9.746, 3.694, 22.456], [9.75, 10.414, 21.062], [7.02, 9.162, 16.312], [4.5, 0.248, 16.939], [8.003, 5.29, 17.276], [4.499, 2.398, 22.834], [6.005, 6.202, 17.242], [6.176, 7.675, 18.62], [0.998, 1.028, 21.356], [9.772, 2.779, 18.75], [0.924, 6.561, 19.206], [0.998, 7.639, 22.817], [9.696, 7.943, 18.703], [0.998, 4.838, 22.874], [0.968, 5.3, 17.463], [1.02, 5.552, 15.364], [4.485, 6.751, 19.316], [6.248, 5.161, 21.053], [8.001, 7.645, 22.812], [6.243, 2.44, 20.874], [2.75, 5.158, 21.06], [2.797, 7.848, 18.797], [7.999, 6.278, 21.339], [2.769, 1.186, 17.213], [4.5, 4.842, 22.875], [7.979, 6.539, 19.055], [2.748, 8.936, 22.449], [2.638, 3.944, 16.97], [8.101, 0.09, 17.512], [0.994, 2.395, 22.831], [6.232, 1.108, 17.336], [0.975, 7.839, 13.861], [1.689, 9.638, 15.822], [6.25, 7.691, 20.86], [1.199, 9.095, 18.795], [1.063, 1.314, 19.204], [9.768, 6.692, 17.105], [8.031, 1.274, 19.218], [7.946, 3.813, 18.944], [4.502, 7.644, 22.812], [4.464, 1.266, 19.203], [6.32, 2.59, 18.782], [2.748, 10.412, 21.065], [4.037, 5.545, 15.178], [4.753, 2.777, 15.421], [4.498, 6.277, 21.34], [0.922, 0.05, 17.433], [5.85, 6.451, 14.718], [2.565, 7.456, 15.147], [9.729, 9.385, 17.288], [2.422, 4.276, 14.978], [0.594, 9.696, 14.078], [9.744, 4.149, 17.179], [9.73, 6.8, 14.668], [6.664, 9.503, 13.704], [6.872, 2.628, 14.634], [2.904, 3.443, 13.372], [3.793, 4.631, 12.019], [7.779, 9.033, 18.84], [3.792, 1.768, 13.812], [10.438, 0.274, 12.3], [9.148, 8.996, 14.555], [4.5, 0.065, 14.802], [4.622, 3.738, 18.613], [6.725, 3.694, 16.718]]}, "structure_after_r2SCAN": {"cell_angstrom": [10.5, 10.5, 28.0], "elements": "O O Si O Si O Si O O O O Si O Si O O Si O O O O O O Si O O O O Si O O O Si Si Si O O Si O O Si O Si O O Si Si O O Si O Si Si O Si Si O O O O O O O O O O O Si O O Si Si Hf O O Hf O Hf Hf O O O O O O Hf O Hf O O O O O Hf Hf O Hf Hf O O Hf Hf O O Hf Hf Hf O O Hf O Hf O O O O O O Hf Hf O O O Hf O Hf O O O O O O O O O O O O Hf O O O Hf Hf Mg Dy O Mg Mg O Dy O Dy O Dy O Mg O O O O O", "tags": "111000110001001010101111110011110111101001001100010100001011100110110101222222112212222211212222122111211211212111222212121211211121111121121121111111111111111111", "positions_angstrom": [[6.661, 2.68, 10.176], [4.491, 8.096, 14.369], [0.844, 6.276, 10.756], [10.055, 2.446, 8.912], [4.059, 4.326, 5.962], [10.076, 6.903, 7.754], [4.958, 9.434, 13.662], [7.821, 1.258, 12.189], [9.13, 8.247, 5.876], [6.52, 6.773, 7.717], [8.006, 0.011, 5.808], [5.027, 9.542, 10.616], [5.602, 4.932, 5.896], [1.937, 6.441, 5.654], [1.502, 7.24, 9.616], [5.473, 0.71, 6.545], [7.164, 5.276, 12.222], [7.048, 4.171, 7.949], [7.587, 3.974, 13.032], [9.766, 10.467, 7.66], [9.003, 0.345, 10.047], [5.641, 8.2, 9.93], [3.874, 10.058, 9.619], [3.129, 0.957, 9.414], [4.804, 4.579, 9.641], [10.222, 7.31, 11.277], [3.003, 5.303, 5.116], [2.064, 6.485, 7.28], [8.826, 0.13, 11.604], [5.745, 5.841, 12.732], [1.933, 3.786, 9.261], [8.153, 6.602, 12.301], [3.913, 1.186, 6.389], [8.672, 7.651, 11.15], [6.444, 4.134, 9.522], [7.803, 0.715, 15.053], [2.017, 5.864, 11.732], [9.46, 9.825, 6.17], [7.142, 5.134, 10.561], [7.665, 1.368, 8.002], [1.809, 9.397, 5.912], [8.123, 7.623, 9.631], [6.841, 5.403, 6.894], [6.835, 9.361, 7.921], [6.092, 0.248, 10.658], [0.455, 3.439, 9.908], [6.793, 7.977, 8.776], [0.389, 10.054, 5.387], [3.007, 0.001, 5.679], [7.64, 9.616, 14.756], [3.948, 2.685, 5.67], [3.516, 3.772, 8.935], [1.074, 7.456, 8.115], [0.328, 6.162, 5.35], [9.141, 1.09, 8.677], [9.542, 6.713, 6.228], [2.07, 0.79, 12.934], [3.537, 4.511, 7.443], [3.888, 2.365, 9.794], [5.4, 2.142, 12.554], [10.466, 4.969, 10.193], [3.166, 1.264, 7.834], [1.465, 8.93, 7.475], [0.544, 2.688, 11.352], [4.426, 9.397, 12.112], [2.218, 7.992, 5.15], [8.374, 9.11, 11.74], [6.415, 1.652, 11.404], [8.254, 5.712, 6.114], [1.736, 0.803, 10.221], [6.946, 0.243, 7.051], [1.146, 1.212, 11.714], [9.594, 9.236, 22.017], [2.59, 2.739, 20.448], [7.839, 5.143, 22.444], [7.843, 1.329, 20.928], [9.589, 2.741, 20.445], [4.341, 1.329, 20.932], [4.495, 4.646, 16.254], [9.644, 1.611, 16.893], [2.591, 7.987, 20.432], [0.842, 10.381, 22.449], [4.279, 9.309, 17.569], [7.845, 10.385, 22.449], [9.593, 5.46, 20.629], [6.093, 9.238, 22.021], [6.091, 10.714, 20.639], [0.844, 6.575, 20.912], [0.875, 4.113, 18.581], [7.716, 6.171, 14.984], [4.339, 10.385, 22.454], [2.44, 6.892, 16.857], [9.597, 7.987, 20.429], [2.593, 3.992, 22.03], [6.092, 3.996, 22.025], [7.84, 2.699, 22.401], [2.564, 2.913, 18.322], [9.591, 3.994, 22.027], [9.594, 10.714, 20.633], [6.918, 9.111, 16.161], [4.298, 0.622, 16.685], [7.882, 5.532, 16.87], [4.344, 2.697, 22.405], [5.758, 6.437, 16.701], [6.048, 7.992, 18.096], [0.842, 1.328, 20.927], [9.608, 3.028, 18.34], [0.778, 6.837, 18.79], [0.842, 7.939, 22.387], [9.564, 8.183, 18.309], [0.843, 5.137, 22.445], [0.802, 5.558, 17.1], [0.875, 5.712, 14.993], [4.382, 7.057, 18.872], [6.092, 5.461, 20.624], [7.845, 7.945, 22.383], [6.088, 2.74, 20.444], [2.594, 5.458, 20.631], [2.687, 8.108, 18.361], [7.843, 6.578, 20.91], [2.514, 1.492, 16.809], [4.344, 5.142, 22.445], [7.789, 6.822, 18.557], [2.592, 9.236, 22.019], [2.436, 4.167, 16.588], [7.962, 0.31, 17.228], [0.838, 2.694, 22.402], [6.148, 1.37, 16.926], [0.899, 8.049, 13.522], [1.647, 9.736, 15.623], [6.094, 7.99, 20.431], [1.064, 9.35, 18.465], [0.887, 1.599, 18.806], [9.67, 6.918, 16.717], [7.881, 1.595, 18.822], [7.791, 4.104, 18.54], [4.346, 7.944, 22.383], [4.292, 1.53, 18.71], [6.18, 2.904, 18.349], [2.592, 10.712, 20.636], [3.784, 5.523, 14.542], [4.529, 2.824, 15.258], [4.343, 6.576, 20.91], [0.782, 0.271, 17.103], [5.87, 6.722, 14.566], [2.434, 7.504, 14.771], [9.588, 9.628, 16.945], [2.066, 4.255, 14.629], [0.606, 9.866, 13.896], [9.587, 4.37, 16.762], [9.667, 6.927, 14.239], [6.572, 9.359, 13.557], [6.679, 2.572, 14.513], [2.72, 3.383, 13.102], [3.82, 4.878, 12.253], [7.664, 9.319, 18.578], [3.651, 1.8, 13.623], [10.31, 0.331, 12.232], [9.078, 9.05, 14.364], [4.51, 0.213, 14.575], [4.442, 4.008, 18.196], [6.525, 3.956, 16.335]]}, "notes_on_the_results": {"known_limit": "Where our DFT code holds a lanthanide's 4f shell in the core, it uses pslibrary's PAW files with an added f projector. That projector was set by agreement with VASP, so a repeat in VASP isn't wholly independent. "}, "run_times": ["melt and quench of 2 cells with the learned potential PET-MAD, 64 runs (162 atoms): 2,444 to 7,464 s each on 4 vCPUs (AMD EPYC, Intel Xeon).", "r²SCAN relaxation in our DFT code, 128 runs (162 atoms): 111 to 1,557 s each on 16 vCPUs (AMD EPYC, Intel Xeon).", "HSE06 single point in our DFT code, 4 runs (162 atoms): 434 to 1,188 s each on 16 vCPUs (AMD EPYC, Intel Xeon)."]}